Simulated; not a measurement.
{"formula": "PdPt2Te4", "space_group": "C2/m", "property": "optical response and colour of a metal", "method": {"name": "r²SCAN", "program": "dft", "known_error": "In our tests on 21 metals, its reflectance near 633 nm missed the measured one by 4 percentage points in the median, but by 19 to 28 in copper, TiN and AuAl₂, and in an earlier test by 38 in VN."}, "notes": ["The spectrum is that of independent particles, without local fields or spin–orbit coupling. The free electrons' damping isn't calculated, but taken as 0.1 eV. The transitions between bands are smeared by 0.1 eV, and their lifetimes, which would smooth peaks and dips, are left out.", "A reflectance is a flat surface's at normal incidence, and the colour is that of its mirror reflection in daylight. They and ε are means over polarisations. The film is free-standing and has that mean ε, and the sunlight is AM1.5G. The sphere is far smaller than the wavelength, and a value for a range is a mean over photon energy.", "The lowest plasmon is taken as the first energy at which ε₁ rises through zero with an ε₂ under 2, or under 5 if that zero is sharp. The strongest peak of energy loss can lie far higher. Over 8 eV ε₁ often grazes zero, so the plasmon can be many eV wide, and another zero could have counted. Its energy hasn't been tested against measurement."], "structure": {"cell": {"a": 13.599, "b": 4.147, "c": 7.017, "beta": 121.31}, "sites": [["Pd", "2a", 0, 0, 0], ["Pt", "4i", 0.2543, 0, 0.2637], ["Te", "4i", 0.1281, 0, 0.4658], ["Te", "4i", 0.3653, 0, 0.0316]], "relaxed_in": "r²SCAN", "starting_structure": "a calculated one from the Alexandria database"}, "values": {"unscreened_plasma_energy_of_free_electrons_eV": 3.35, "least_unscreened_plasma_energy_over_polarisations_eV": 3.16, "polarisation_of_plasmon_and_onset": "in the direction in which the crystal conducts best", "lowest_plasmon_eV": 18.53, "interband_onset_eV": null, "reflectance_percent": {"450 nm": 51, "550 nm": 62, "633 nm": 67, "650 nm": 67}, "permittivity_at_633_nm": {"ε1": -11, "ε2": 19}, "interband_ε2": {"0.5 eV": 63, "0.75 eV": 49, "1 eV": 42, "1.25 eV": 41, "1.5 eV": 31, "2 eV": 18, "3 eV": 7.8, "5 eV": 8.3}, "plasmonic_quality_−ε1/ε2_at_633_nm": 0.57, "colour_CIELAB": {"L*": 83, "a*": 0, "b*": 11, "C*": 11}, "sunlight_absorbed_by_an_opaque_piece_percent": 38, "daylight_through_a_10_nm_film_percent": 29, "width_of_hyperbolic_range_eV": 0.0, "absorption_of_a_small_sphere_in_water_um2_per_um3": {"400 to 700 nm": 24, "700 to 1350 nm": 4.0}, "mean_interband_ε2_from_800_to_2500_nm": 44}, "ground_state": {"method": "r²SCAN", "program": "dft", "energy_above_hull_meV_per_atom": 78, "magnetic_order": "none"}, "notes_on_the_results": {"notes": ["The free electrons' plasma energy is 3.35 eV (3.6 at 17° from a, 3.2 along b and 3.2 at 14° from c). The plasmon is given for light polarised in the direction in which the crystal conducts best. That polarisation's ε₁ first rises through zero at 3.35 eV, but with an ε₂ of 6.0 that is too damped to count as a plasmon. The lowest zero that is sharp, or has little loss, is the plasmon at 18.53 eV.", "For light polarised in the direction in which the crystal conducts best, the ε₂ of the transitions between bands is already over 1 at 0.3 eV, the lowest energy that is looked at, so no onset is given. A clear window, in which it stays under 1 just above the plasmon, is looked for only where the plasmon lies under 5 eV.", "At 633 nm, depending on the polarisation, the reflectance runs from 65 to 71%, a contrast of 6 points.", "The absorption of a small sphere of it in water has no strong, clear peak between 0.5 and 5 eV, but rises to 51 μm² per μm³ by 5 eV. The sphere's plasmon needs ε₁ near −3.5 and a small ε₂.", "From 3.24 eV to 4.02 eV, ε₁ is negative for one polarisation and positive for another, and that is the widest of several such stretches. But to count as hyperbolic it has to be larger in size than ε₂ in both, and no such range is 0.05 eV wide. Within that stretch it comes nearest at 3.72 eV, where ε is −1.2 + 7.6i along b and 1.3 + 7.4i at 21° from a."]}, "run_times": {"this_property": ["r²SCAN single point with independent-particle optics (7 atoms, 384 k-points, 124 bands, k·p interpolation between the k-points): 3.1 min on 4 vCPUs (Intel Xeon)."]}}